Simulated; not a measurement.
{"formula": "MgTiCu4In2", "space_group": "P4/mmm", "property": "electric field gradients and quadrupole couplings", "method": {"name": "r²SCAN", "program": "dft", "known_error": "In our tests on 74 crystals, none a known magnet or with a U, 83 quadrupole couplings lay typically 10% from the measured ones, but small ones can be far off, and in four salts with nearly degenerate d orbitals Fe's Mössbauer splittings were mostly 1.6 to 3 times too large."}, "notes": ["The gradients are for atoms at rest. Vzz is the tensor's principal value of largest size. A coupling is the size of eQVzz/h, for the isotope's tabulated quadrupole moment Q (Stone, IAEA, INDC(NDS)-0833, 2021). A site's number counts its element's sites in the structure's order.", "Spin–orbit coupling is left out, which can move the gradients at and beside In. In our tests it moved some heavy elements' by next to nothing, and Bi's in Bi₂Se₃ by over half.", "The gradients are those of the magnetic state, whose order, uneven filling of the orbitals or slight distortion can give a site a gradient or an asymmetry that the structure's symmetry forbids. Where it makes a site's atoms differ, the largest is given. An NQR line leaves out the hyperfine field of that order, which would split it."], "caution": "Some of these results are doubtful; see the notes after them.", "structure": {"cell": {"a": 4.408, "c": 6.297}, "sites": [["Mg", "1a", 0, 0, 0], ["Ti", "1d", 0.5, 0.5, 0.5], ["Cu", "4i", 0, 0.5, 0.2591], ["In", "1b", 0, 0, 0.5], ["In", "1c", 0.5, 0.5, 0]], "relaxed_in": "r²SCAN", "starting_structure": "a calculated one from the Open Quantum Materials Database"}, "values": {"sites": {"Mg": {"Vzz_1e21_V_per_m2": 0.2, "asymmetry": 0.0, "isotope": "25Mg", "quadrupole_coupling_size_MHz": 0.944, "highest_NQR_line_MHz": 0.283}, "Ti": {"Vzz_1e21_V_per_m2": -1.05, "asymmetry": 0.0, "isotope": "49Ti", "quadrupole_coupling_size_MHz": 6.3, "highest_NQR_line_MHz": 1.35}, "Cu": {"Vzz_1e21_V_per_m2": -1.03, "asymmetry": 0.25, "Vzz_axis": "at right angles to c", "isotope": "63Cu", "quadrupole_coupling_size_MHz": 5.47, "highest_NQR_line_MHz": 2.76}, "In1": {"Vzz_1e21_V_per_m2": 8.32, "asymmetry": 0.0, "isotope": "115In", "quadrupole_coupling_size_MHz": 155, "highest_NQR_line_MHz": 25.9}, "In2": {"Vzz_1e21_V_per_m2": -7.29, "asymmetry": 0.0, "isotope": "115In", "quadrupole_coupling_size_MHz": 136, "highest_NQR_line_MHz": 22.7}}}, "ground_state": {"method": "r²SCAN", "program": "dft", "energy_above_hull_meV_per_atom": 35, "magnetic_order": "antiferromagnetic"}, "notes_on_the_results": {"notes": ["By Löwdin's projections, Cu's d orbitals hold 9.76 electrons, and dxy + dx²−y² − (dxz + dyz)/2 − dz² is +0.02, with z along the axis of Vzz. These counts move charge from anions to cations, so they compare only between sites with like neighbours, and to about 0.03 electron. A positive imbalance makes Vzz more positive, but uneven p orbitals, which aren't counted, often outweigh it.", "At Mg, Ti, In1 and In2, a coarser mesh of k-points may change the gradient by up to a quarter, or by 0.04 × 10²¹ V/m² where it is small.", "The remaining notes are on the crystal's structure and ground state.", "Only some starts reach its moments, and DFT often gives such a metal moments that the real one lacks, so this one's may not be real."]}, "run_times": {"this_property": ["r²SCAN single point with electric field gradients, 2 runs (16 atoms, spin-polarised): 29 s (392 k-points) and 41 s (800 k-points) on 16 vCPUs (AMD EPYC).", "r²SCAN single point (16 atoms, 400 k-points, spin-polarised): 40 s on 16 vCPUs (AMD EPYC).", "Together these used 29 vCPU-minutes."]}}